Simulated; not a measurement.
{"formula": "C16H22Cl6F2N2Sn", "space_group": "P-1", "property": "Mössbauer parameters", "of": {"nucleus": "119Sn"}, "method": {"name": "r²SCAN+rVV10", "program": "dft", "known_error": "In our tests its isomer shifts missed 27 measured ones by 0.12 mm/s on average, and its splittings were typically a quarter off, and too large for tin(II)."}, "notes": ["The parameters are for atoms at rest. Velocities are for the γ ray of 23.87 keV. The splitting has the sign of eQVzz, for the excited level's tabulated quadrupole moment Q of −132 mb (Stone, IAEA, INDC(NDS)-0833, 2021).", "The isomer shift is against CaSnO₃ or SnO₂, from the density at the nucleus by a straight line that is fitted to the measured shifts of 27 sites. How well it ranks similar crystals hasn't been tested.", "Spin–orbit coupling is left out, which can move the gradients at and beside Sn. In our tests it moved some heavy elements' by next to nothing, and Bi's in Bi₂Se₃ by over half.", "Where the asymmetry is near 1, the signs and Vzz's axis say little.", "The remaining notes are on the crystal's structure and ground state.", "In a crystal of molecules, the gap in r²SCAN+rVV10 was typically 35 to 45% narrower than by G₀W₀ in our tests."], "values": {"sites": {"Sn": {"isomer_shift_mm_per_s": 0.67, "quadrupole_splitting_mm_per_s": -0.32, "Vzz_1e21_V_per_m2": 3.42, "asymmetry": 0.96, "Vzz_axis": "towards a neighbouring Cl"}}}, "structure": {"cell": {"a": 7.163, "b": 7.92, "c": 10.638, "alpha": 89.31, "beta": 95.04, "gamma": 113.44}, "sites": [["N", "2i", 0.3795, 0.802, 0.1914], ["H", "2i", 0.0446, 0.5883, 0.7043], ["H", "2i", 0.1545, 0.9247, 0.3786], ["H", "2i", 0.2804, 0.5254, 0.2454], ["H", "2i", 0.2362, 0.558, 0.081], ["H", "2i", 0.2407, 0.8137, 0.1857], ["H", "2i", 0.3491, 0.5225, 0.6754], ["H", "2i", 0.3659, 0.1462, 0.6781], ["H", "2i", 0.4881, 0.6009, 0.1484], ["H", "2i", 0.4643, -0.027, 0.6866], ["H", "2i", 0.4416, 0.3408, 0.5028], ["H", "2i", 0.4594, 0.8844, 0.1224], ["Sn", "1a", 0, 0, 0], ["C", "2i", 0.086, 0.7569, 0.5413], ["C", "2i", 0.1353, 0.6439, 0.626], ["C", "2i", 0.1984, 0.8348, 0.441], ["C", "2i", 0.3065, 0.6087, 0.609], ["C", "2i", 0.3433, 0.6072, 0.1647], ["C", "2i", 0.3685, 0.7958, 0.424], ["C", "2i", 0.4226, 0.684, 0.5086], ["C", "2i", 0.4947, 0.879, 0.3167], ["Cl", "2i", 0.105, 0.2617, 0.855], ["Cl", "2i", 0.2162, 0.8694, 0.9073], ["Cl", "2i", 0.2858, 0.1715, 0.1523], ["F", "2i", 0.0787, 0.2059, 0.4423]], "relaxed_in": "r²SCAN+rVV10", "starting_structure": "a measured one from the Crystallography Open Database"}, "ground_state": {"method": "r²SCAN+rVV10", "program": "dft", "energy_above_hull_meV_per_atom": 136, "magnetic_order": "none"}, "notes_on_the_results": {"notes": ["By Löwdin's projections, Sn's valence shell holds 1.05 s and 1.77 p electrons, of which the p orbital along the axis of Vzz holds 0.58 electrons, and the two across it 0.59 each on average. These counts move charge from anions to cations, so they compare only between sites with like neighbours, and to about 0.03 electron. In our tests an imbalance of under 0.2 electron followed the gradient poorly. In a few test crystals an s electron was worth about +3.6 mm/s of shift, and a p electron −0.4.", "The remaining notes are on the crystal's structure and ground state.", "Its volume ends 6% smaller than in the measured structure from which it began. The calculation leaves out thermal and zero-point expansion."]}, "run_times": {"this_property": ["r²SCAN+rVV10 single point with electric field gradients (49 atoms, 80 k-points): 19 s on 16 vCPUs (AMD EPYC).", "r²SCAN+rVV10 single point (49 atoms, 80 k-points): 38 s on 16 vCPUs (AMD EPYC).", "Together these used 15 vCPU-minutes."]}}